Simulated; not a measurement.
{"formula": "CsBa2SnS4Cl", "space_group": "P2_1/c", "property": "relaxed structure and ground state", "method": {"name": "HSEsol", "program": "dft", "in_general": "The crystal is relaxed with density functional theory in a plane-wave PAW code, using HSEsol, a hybrid of PBEsol with a quarter of exact exchange at short range, with spin. DFT starts from a learned potential's guess (PET-MAD or PET-OMat) where that lies near the starting structure, and from the starting structure too where the guess goes far. A few collinear magnetic orders are tried wherever a moment survives, and the relaxation keeps the starting symmetry unless such an order lowers it. All this is at 0 K, for perfectly ordered crystals, without zero-point energy, spin–orbit coupling, a Hubbard U or long-range dispersion forces. Here r²SCAN relaxes each crystal first and searches its magnetic orders. HSEsol then relaxes it again on a coarser k-mesh, and its energy is corrected to the usual mesh by the change that r²SCAN shows between the two. In HSE06, where we tested it, that leaves an error of about 2 meV per atom in an insulator, and up to 20 in a metal. Where both functionals give a crystal no moments and a gap of over 0.15 eV, and r²SCAN shows that the coarser mesh displaces its structure, that is corrected in the same way.", "caveats": ["HSEsol keeps HSE06's screening length, which HSE06's authors chose partly by its agreement with 13 solids' measured band gaps, and this crystal may have been among them."]}, "structure": {"cell": {"a": 9.915, "b": 8.79, "c": 12.475, "beta": 90.9}, "sites": [["Cs", "4e", 0.0227, 0.086, 0.3279], ["Ba", "4e", 0.248, 0.6019, 0.4779], ["Ba", "4e", 0.4802, 0.095, 0.321], ["Sn", "4e", 0.2585, 0.1877, 0.5987], ["S", "4e", 0.0607, 0.1746, 0.0577], ["S", "4e", 0.2824, 0.1264, 0.7839], ["S", "4e", 0.2846, 0.5385, 0.9985], ["S", "4e", 0.446, 0.1564, 0.0616], ["Cl", "4e", 0.2859, 0.6695, 0.7247]], "relaxed_in": "HSEsol", "starting_structure": "a measured one from the Crystallography Open Database", "before_relaxation": {"space_group": "P2_1/c", "cell": {"a": 9.946, "b": 8.793, "c": 12.532, "beta": 90.75}, "sites": [["Cs", "4e", 0.0214, 0.0842, 0.3283], ["Ba", "4e", 0.2477, 0.602, 0.4766], ["Ba", "4e", 0.4796, 0.0921, 0.3224], ["Sn", "4e", 0.2576, 0.1886, 0.5996], ["S", "4e", 0.0596, 0.1749, 0.0592], ["S", "4e", 0.2813, 0.1278, 0.7847], ["S", "4e", 0.2826, 0.5386, 0.9997], ["S", "4e", 0.4465, 0.1598, 0.0626], ["Cl", "4e", 0.2836, 0.6718, 0.726]]}}, "values": {"volume_Å3_per_atom": 30.2, "density_g_per_cm3": 4.22, "formation_energy_eV_per_atom": -1.747, "band_gap_eV": 3.77, "least_direct_gap_eV": 3.77, "magnetic_order": "none"}, "measured": ["Measured at 153 K: a = 9.946 Å, b = 8.793 Å, c = 12.532 Å and β = 90.75° (Li et al., Journal of Solid State Chemistry, 2015; COD 1561913). The relaxed volume is 0.8% smaller. In the measured cell, the relaxed fractional coordinates put every atom within 0.04 Å of its measured place."], "notes_on_the_results": {"notes": ["Relaxed CsBa₂SnS₄Cl: space group P2_1/c, 36 atoms in the primitive cell, 30.20 Å³ per atom, 4.22 g/cm³", "Neighbours: Cs has 7 S at 3.49 to 3.98 Å, 2 Cl at 3.69 and 3.79 Å and 1 Sn at 3.81 Å. Ba1 has 6 S at 3.12 to 3.23 Å and 2 Cl at 3.15 and 3.77 Å. Ba2 has 6 S at 3.17 to 3.73 Å, 2 Cl at 3.17 and 3.24 Å and 1 Sn at 3.72 Å [1 more S at 4.18 Å]. Sn has 4 S at 2.35 to 2.38 Å [SnS₄ tetrahedron, angles 105 to 115°]. S1 has 1 Sn at 2.35 Å, 2 Ba at 3.15 and 3.23 Å and 3 Cs (1 at 3.49, 1 at 3.57 and 1 at 3.98 Å). S2 and S3 have 1 Sn at 2.37 to 2.38 Å, 3 Ba at 3.17 to 3.34 Å and 2 Cs at 3.51 to 3.80 Å. S4 has 1 Sn at 2.36 Å and 4 Ba (3 at 3.12 to 3.29 and 1 at 3.73 Å). Cl has 4 Ba (3 at 3.15 to 3.24 and 1 at 3.77 Å) and 2 Cs at 3.69 and 3.79 Å.", "Formation energy: −1.747 eV per atom, from bcc Cs (space group Im-3m), bcc Ba (space group Im-3m), grey Sn (space group Fd-3m), orthorhombic S₈ (space group Fddd) and Cl₂ molecules.", "Magnetism: no moments.", "r²SCAN had relaxed the crystal to 31.47 Å³ per atom.", "Band gap (HSEsol): 3.77 eV, direct, at Γ. On this structure r²SCAN's gap is 3.23 eV, from Γ to the zone-boundary point k = (0, 0.5, 0), and its least direct gap is 3.26 eV. Here k is in the reciprocal axes of the conventional cell."]}, "run_times": {"this_calculation": ["The learned potential PET-MAD, first guess at the structure, which DFT may not use (36 atoms): 11 s on 4 vCPUs (Intel Xeon).", "r²SCAN single point, 3 runs (36 atoms): from 13 s to 19 s (both of those: 36 k-points) on 16 vCPUs, summing to 51 s.", "r²SCAN single point (36 atoms, 4 k-points): 11 s on 4 vCPUs (AMD EPYC).", "r²SCAN relaxation (36 atoms, 12 k-points, 5 steps): 14 s on 16 vCPUs (AMD EPYC).", "HSEsol relaxation (36 atoms, 4 k-points, 5 steps): 13 min on 32 vCPUs (Intel Xeon).", "r²SCAN single point with band energies, 6 runs (36 atoms, 12 k-points): from 20 s (bands at 18 k-points) to 92 s (bands at 40 k-points) on 16 vCPUs (Intel Xeon), summing to 5.3 min.", "HSEsol single point with band energies (36 atoms, 4 k-points, bands at 3 k-points): 2.8 min on 32 vCPUs (AMD EPYC).", "Together these used 10 vCPU-hours."]}}